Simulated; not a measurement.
{"formula": "Pb3Mg3(TeO6)(PO4)2", "space_group": "P321", "property": "Bader charges", "method": {"name": "r²SCAN, with Bader's analysis of the density", "program": "our DFT code", "known_error": "In our tests on over 100 crystals, our DFT code's and VASP's mean charges of an element differed by 0.01 e in the median, and by about 0.3 e at most, in perchlorates, where our DFT code's match a calculation with all the electrons."}, "notes": ["Sites are numbered by element in the order of the structure's list, and are given only where an element's atoms differ by 0.05 e or more.", "A Bader charge is not an oxidation state: in a salt it's usually smaller, and in an alloy it also counts how the atoms share the space.", "Our own script averages the atoms' charges, and gives any maximum of the density on a bond between two like atoms of a non-metal or metalloid to those atoms.", "The values leave out spin–orbit coupling.", "The remaining notes are on the crystal's structure and ground state.", "The gap in r²SCAN is typically 20 to 30% too narrow, by our tests.", "With spin–orbit coupling a gap in r²SCAN is usually too narrow, so it needn't be nearer the real one than the gap without."], "values": {"mean_charges_e": {"Pb": 1.49, "Mg": 1.76, "P": 3.86, "Te": 3.46, "O": -1.5}, "charges_of_unlike_sites_e": {"O1": -1.56, "O2": -1.36, "O3": -1.61}, "mean_basin_volumes_Å3": {"Pb": 23.1, "Mg": 5.0, "P": 2.9, "Te": 8.3, "O": 15.9}}, "structure": {"cell": {"a": 8.426, "c": 5.217}, "sites": [["Pb", "3e", 0.4026, 0, 0], ["Mg", "3f", 0.7493, 0, 0.5], ["P", "2d", "1/3", "2/3", 0.5472], ["Te", "1a", 0, 0, 0], ["O", "2d", "1/3", "2/3", 0.2542], ["O", "6g", 0.0878, 0.213, 0.2147], ["O", "6g", 0.1954, 0.7199, 0.6576]], "relaxed_in": "r²SCAN", "starting_structure": "a measured one from the Crystallography Open Database"}, "ground_state": {"method": "r²SCAN", "program": "our DFT code", "energy_above_hull_meV_per_atom": 0, "magnetic_order": "none"}, "run_times": {"this_property": ["Our DFT code, r²SCAN single point with Bader charges (23 atoms, 175 k-points): 19 s on 16 vCPUs (AMD EPYC)."]}}